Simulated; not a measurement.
{"formula": "Tl5AtF8", "space_group": "I-4", "property": "refractive index and optical absorption", "method": {"name": "r²SCAN with spin–orbit coupling, by independent particles, with the shift that would give HSE06's gap without the coupling, and without excitons, local fields or phonons", "program": "dft", "known_error": "In our tests it missed 15 measured gaps of compounds of Tl, Pb or Bi by 0.4 eV on average, mostly too low, and eight refractive indices were 4% too high."}, "notes": ["Each transition is smeared by 0.1 eV, which limits how well an onset is placed.", "In our tests on five halides of Tl or Pb, HSE06's gap with the coupling was 0.4 to 1.0 eV narrower than the measured one.", "The remaining notes are on the crystal's structure and ground state.", "Nearly all the compounds of At from which the hull is built are copies of like elements' compounds, so a missing competing phase is likelier than usual.", "Spin–orbit coupling, left out unless a result names it, is strong in At. In our r²SCAN tests it raised four astatides' formation energies by 0.2 eV per At atom, lowered KAtF₄'s by as much, and narrowed the astatides' gaps by up to 0.9 eV.", "Without spin–orbit coupling, the gap in r²SCAN of a halide of Tl or Pb is typically about 10% too narrow.", "With spin–orbit coupling a gap in r²SCAN is usually too narrow, so it needn't be nearer the real one than the gap without."], "structure": {"cell": {"a": 7.87, "c": 9.7}, "sites": [["Tl", "2a", 0, 0, 0], ["Tl", "8g", 0.0595, 0.2546, 0.619], ["At", "2c", 0, 0.5, 0.25], ["F", "8g", 0.0466, 0.3098, 0.8693], ["F", "8g", 0.0727, 0.2413, 0.2467]], "relaxed_in": "r²SCAN", "starting_structure": "a guess, made by putting other elements into another crystal's structure, with its cell estimated from like compounds, by learned potentials and a fit to DFT's volumes"}, "values": {"refractive_index_at_long_wavelengths": 1.93, "electronic_permittivity": 3.74, "refractive_index_at_589_nm": 2.01, "refractive_index_at_589_nm_by_polarisation": {"across c": 2.03, "along c": 1.95}, "birefringence_at_long_wavelengths": 0.078, "birefringence_at_589_nm": 0.088, "abbe_number": 17, "onset_of_direct_absorption_at_1_per_μm_eV": 3.28, "onset_above_band_gap_eV": 0.12, "onset_of_direct_absorption_at_10_per_μm_eV": 4.62, "direct_absorption_at_589_nm_per_μm": 0, "efficiency_of_an_ideal_solar_cell_0.5_μm_thick_by_direct_absorption_percent": 2.2}, "ground_state": {"method": "r²SCAN", "program": "dft", "energy_above_hull_meV_per_atom": 26, "magnetic_order": "none"}, "notes_on_the_results": {"notes": ["Every transition is moved up by 0.60 eV, which without the coupling would make the least direct gap 3.65 eV, as in HSE06. The coupling narrows r²SCAN's least direct gap by 0.40 eV, to 2.64 eV, which the shift makes 3.25 eV. It narrows r²SCAN's band gap by 0.26 eV, and the same change turns the 3.42 eV in HSE06 into 3.16 eV.", "Some polarisation reaches 1 per μm at 3.26 eV, and at 3.39 eV all of them do, a spread of 0.13 eV. By axis, it is first reached at 3.26 eV across c and 3.39 eV along c.", "Up to 10 eV, the mean ε₂, smoothed by 0.1 eV, has peaks of 0.90 at 3.9 eV, 5.3 at 5.8 eV and 5.0 at 7.4 eV.", "Sunlight (AM1.5G) offers 1.2 mA/cm² above the band gap of 3.16 eV, of which a film 500 nm thick on a mirror, with no reflection at its front, absorbs 0.8 by direct transitions. With only the radiative loss of a perfect absorber with that gap, a film's efficiency would be 2.2%.", "Without the coupling, by the same functional and shift, absorption would reach 1 per μm at 3.65 eV, which is 0.23 eV above its band gap of 3.42 eV; the index at 589 nm would be 1.99; the Abbe number would be 19.0; a film's efficiency would be 0.7%."]}, "run_times": {"this_property": ["r²SCAN single point (14 atoms, 5×5×5 k-mesh): 15 s on 4 vCPUs (AMD EPYC).", "HSE06 single point with band energies (14 atoms, 3×3×3 k-mesh, bands at 5 k-points): 1.8 min on 16 vCPUs (Intel Xeon).", "r²SCAN+SOC single point with band energies (14 atoms, 3×3×3 k-mesh, with a search for the band edges over many further k-points): 1.8 min on 16 vCPUs (AMD EPYC).", "r²SCAN+SOC single point with independent-particle optics (14 atoms, 4×4×4 k-mesh, 12×12×12 k-mesh for the optics, 114 empty bands): 23 min on 16 vCPUs (AMD EPYC).", "r²SCAN single point with independent-particle optics (14 atoms, 4×4×4 k-mesh, 12×12×12 k-mesh for the optics, 57 empty bands): 1.8 min on 16 vCPUs (AMD EPYC).", "r²SCAN single point with independent-particle optics (14 atoms, 4×4×4 k-mesh, 57 empty bands, k·p interpolation between the k-points): 2.0 min on 4 vCPUs (AMD EPYC).", "Together these used 7.7 vCPU-hours."]}}